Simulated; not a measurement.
{"material": "amorphous SiO₂/largely crystalline HfO₂ with an oxide layer of 50% Na and 50% Nb", "family": "dipole layers between amorphous silica and largely crystalline hafnia", "design": {"dopant": "Na", "codopant": "Nb", "share": 50}, "added_cations_1e14_per_cm2": {"Na": 3.63, "Nb": 3.63}, "method": "Learned potentials made this structure. NEP89 quenched the two films, and PET-MAD relaxed them, and then, with every mass set to 25 u, melted the middle of the stack at 5000 K, held it at 3200 K for 4.5 ps, cooled it to 1400 K in 9 ps and then to 100 K, and relaxed it. r²SCAN at 500 eV (PAW, Γ point, dipole correction) then relaxed it for up to 12 steps, towards 0.12 eV/Å. Atoms tagged 0 stayed where the potentials put them, and those tagged 2 moved as one body. The undoped stacks' and crystalline oxides' values were calculated beforehand in the DFT code, with the same PAW files. A threshold shift is the vacuum step of a blank, which is the same stack with a layer of HfO₂, less this stack's.", "check_against_measurements": "This method missed its check: for six elements, differences between mean shifts were 0.32 V off, where 0.25 was allowed and predicting no change gives 0.44. That supports a large change's direction, and not its size. The other quantities are unchecked. No measured shift was compared for Na. No measured shift was compared for Nb.", "limits": "There is no silicon channel, gate metal or fixed charge, and the layer was put at the interface by hand. The potentials have no explicit long-range electrostatics. PET-MAD's energies favour large dipoles more than r²SCAN's do, so it probably exaggerates differences between layers. The slab's free faces can set its gap. The melt's height is fixed by an assumed volume for each oxide, which the added thickness mostly repeats.", "note": "This is one small glass. Its step scatters from glass to glass by 0.6 to 1.2 V, depending on the layer, so only the mean of many is a prediction. A state's shares are as the DFT code divides it among the atoms, and another division would give other shares.", "zero_of_the_shifts": "The blank only adds HfO₂ to HfO₂, which should shift nothing, yet its vacuum step lies 0.26 ± 0.05 V from that of the stack with no layer, for an unknown cause. So the zero of these shifts is unsure by about that much, and those from the blank were mostly more negative than the measured ones.", "threshold_shift_of_all_cells_V": {"mean": -1.181, "standard_error": 0.086, "cells": 126, "mean_from_the_stack_with_no_layer": -0.92}, "r2SCAN": {"vacuum_step_hafnia_less_silica_eV": -0.926, "slab_gap_eV": 3.523, "highest_filled_state_shares": {"O": 0.95, "Si": 0.0, "Hf": 0.04, "Nb": 0.0, "Na": 0.0}, "lowest_empty_state_shares": {"O": 0.35, "Si": 0.0, "Hf": 0.13, "Nb": 0.52, "Na": 0.0}, "threshold_shift_V": 0.152, "largest_force_left_eV_per_angstrom": 0.132, "dopants": {"Na": {"effective_coordination_number": 4.61, "oxygen_bond_angstrom": 2.448, "share_of_its_oxygens_on_Si": 0.16, "share_of_its_oxygens_on_Hf": 0.84}, "Nb": {"effective_coordination_number": 4.58, "oxygen_bond_angstrom": 1.917, "share_of_its_oxygens_on_Si": 0.19, "share_of_its_oxygens_on_Hf": 0.86}}, "Si_O_Si_bridges": 44, "oxygens_on_one_Si": 8, "O_O_bonds": 0}, "structure_from_the_learned_potentials": {"cell_angstrom": [10.5, 10.5, 29.0], "elements": "O O O O O O Si O O O O Si O Si O O O O O O Si Si O O O Si O O Si Si O O Si O O O Si Si O O O Si O Si O Si O O O O O Si Si Si O O Si Si O Si O Si O Si O O O Si O O O Si O O O Hf O O O Hf Hf Hf O O O Hf Hf O O O O O O O O O O O Hf O O Hf O Hf O Hf O O Hf Hf O O Hf O O Hf Hf Hf O O O O O Hf Hf Hf O O O O O O Hf O O O Hf Hf O O Hf Hf O O O Nb O O Nb Nb O Nb O O Na Na O O Na Na O O O O", "tags": "10001101011011010100010001101011110100110100101110011000110110110010001012112222121121221212222111111221211221212112211222212111121221121112221211111111111111111111", "positions_angstrom": [[7.144, 3.702, 17.303], [0.661, 9.747, 8.188], [6.392, 0.08, 5.923], [7.056, 6.276, 7.813], [9.285, 1.728, 11.858], [6.651, 4.542, 9.864], [3.548, 4.322, 8.435], [0.657, 0.249, 12.642], [1.014, 5.761, 5.565], [1.711, 9.348, 10.695], [1.938, 9.772, 15.893], [2.032, 4.522, 5.864], [2.647, 6.902, 11.613], [7.601, 9.022, 9.652], [0.21, 8.219, 6.07], [8.442, 2.262, 9.493], [8.786, 9.761, 6.913], [3.357, 5.374, 9.607], [6.623, 9.384, 8.337], [3.448, 2.837, 9.082], [7.683, 5.137, 8.744], [5.14, 7.899, 14.683], [4.848, 4.446, 7.466], [6.923, 8.059, 5.988], [3.56, 4.6, 5.212], [9.802, 6.862, 9.316], [5.085, 5.988, 11.309], [0.083, 6.417, 7.976], [1.528, 10.35, 9.454], [8.781, 2.547, 7.937], [6.916, 8.398, 10.996], [3.085, 4.423, 12.144], [1.61, 9.459, 12.317], [2.972, 9.66, 13.083], [0.452, 0.403, 5.81], [1.084, 2.837, 12.314], [10.4, 6.648, 6.366], [6.131, 1.59, 6.49], [0.317, 7.093, 10.496], [8.198, 8.221, 13.506], [1.228, 3.154, 5.415], [1.665, 4.215, 12.936], [7.602, 1.926, 7.05], [0.953, 1.858, 6.376], [8.835, 8.136, 9.091], [5.069, 4.354, 5.859], [8.825, 5.677, 9.746], [3.662, 7.427, 15.141], [6.79, 1.379, 11.654], [2.431, 1.623, 6.986], [10.278, 2.245, 7.43], [0.398, 1.546, 11.696], [8.152, 1.327, 10.764], [3.51, 1.493, 8.178], [5.62, 2.829, 5.539], [5.017, 1.381, 7.644], [7.12, 7.631, 12.455], [6.432, 5.137, 11.372], [8.871, 6.285, 5.88], [3.543, 5.649, 11.182], [0.818, 1.178, 10.155], [7.275, 6.494, 6.221], [7.539, 6.108, 12.028], [1.048, 6.857, 11.887], [2.263, 4.556, 7.476], [8.531, 4.134, 7.805], [8.339, 10.346, 10.204], [10.399, 9.663, 6.742], [6.222, 5.468, 5.466], [3.064, 0.186, 8.987], [0.791, 8.144, 12.833], [7.186, 9.444, 6.802], [7.857, 9.231, 19.682], [4.071, 10.277, 23.776], [4.334, 9.16, 20.019], [2.232, 5.899, 19.156], [9.307, 2.631, 21.774], [7.567, 7.837, 23.73], [7.573, 10.28, 23.778], [5.818, 3.878, 23.358], [2.64, 3.71, 16.221], [7.57, 1.22, 22.253], [9.878, 0.434, 17.742], [0.552, 6.507, 20.079], [4.069, 2.584, 23.725], [9.21, 7.499, 19.521], [4.073, 6.465, 22.252], [9.32, 0.101, 21.964], [5.976, 6.093, 18.149], [4.068, 5.028, 23.784], [0.106, 7.65, 15.679], [2.313, 2.624, 21.773], [0.573, 5.024, 23.788], [9.315, 7.878, 21.772], [5.822, 0.102, 21.961], [6.459, 0.918, 17.802], [6.831, 2.124, 14.737], [4.798, 0.81, 16.126], [9.349, 0.203, 19.61], [7.452, 6.681, 20.212], [0.532, 1.385, 20.168], [5.823, 9.13, 23.35], [5.816, 2.628, 21.77], [5.526, 2.62, 16.738], [7.568, 5.029, 23.788], [5.9, 0.142, 19.579], [1.881, 4.059, 19.537], [0.563, 2.582, 23.728], [9.317, 3.879, 23.362], [5.69, 7.517, 19.558], [5.822, 5.349, 21.968], [9.053, 5.353, 18.687], [7.57, 6.468, 22.258], [4.048, 6.356, 20.052], [7.941, 9.802, 15.829], [2.324, 9.126, 23.351], [0.574, 6.462, 22.255], [1.975, 7.664, 16.242], [2.372, 1.796, 15.428], [2.329, 7.874, 21.766], [7.563, 2.586, 23.731], [4.077, 7.835, 23.724], [9.322, 5.352, 21.976], [2.286, 9.27, 19.728], [4.07, 1.216, 22.25], [2.421, 2.154, 19.342], [2.199, 5.633, 17.101], [8.49, 7.558, 17.598], [4.24, 1.344, 20.101], [0.579, 7.833, 23.722], [4.272, 1.605, 13.323], [2.322, 5.346, 21.965], [9.321, 9.131, 23.356], [10.191, 1.439, 15.287], [5.771, 9.012, 18.084], [0.571, 10.273, 23.781], [8.62, 7.742, 15.539], [3.397, 0.277, 14.69], [0.129, 9.098, 19.735], [2.318, 0.098, 21.962], [0.569, 1.214, 22.255], [2.319, 3.878, 23.358], [8.266, 5.739, 15.693], [5.823, 7.877, 21.766], [6.325, 7.77, 15.802], [0.804, 0.92, 16.564], [5.14, 9.548, 14.726], [2.27, 7.926, 18.255], [5.941, 2.255, 13.152], [7.672, 5.53, 17.501], [1.741, 4.278, 14.523], [6.221, 9.886, 16.452], [3.947, 3.007, 17.954], [4.488, 3.71, 15.476], [10.051, 3.85, 19.995], [9.03, 0.09, 13.855], [0.646, 5.43, 12.508], [5.676, 7.505, 13.224], [5.486, 3.969, 19.914], [8.796, 3.332, 15.33], [6.195, 3.952, 12.442], [1.288, 2.563, 17.512], [2.262, 0.26, 18.509], [7.571, 1.208, 20.172]]}, "structure_after_r2SCAN": {"cell_angstrom": [10.5, 10.5, 29.0], "elements": "O O O O O O Si O O O O Si O Si O O O O O O Si Si O O O Si O O Si Si O O Si O O O Si Si O O O Si O Si O Si O O O O O Si Si Si O O Si Si O Si O Si O Si O O O Si O O O Si O O O Hf O O O Hf Hf Hf O O O Hf Hf O O O O O O O O O O O Hf O O Hf O Hf O Hf O O Hf Hf O O Hf O O Hf Hf Hf O O O O O Hf Hf Hf O O O O O O Hf O O O Hf Hf O O Hf Hf O O O Nb O O Nb Nb O Nb O O Na Na O O Na Na O O O O", "tags": "10001101011011010100010001101011110100110100101110011000110110110010001012112222121121221212222111111221211221212112211222212111121221121112221211111111111111111111", "positions_angstrom": [[7.534, 3.658, 17.116], [0.661, 9.747, 8.188], [6.392, 0.08, 5.923], [7.056, 6.276, 7.813], [9.41, 1.675, 11.862], [6.677, 4.475, 9.844], [3.548, 4.322, 8.435], [0.851, 0.251, 12.618], [1.014, 5.761, 5.565], [1.729, 9.296, 10.646], [2.247, 9.663, 15.79], [2.032, 4.522, 5.864], [2.707, 6.922, 11.586], [7.619, 9.049, 9.655], [0.21, 8.219, 6.07], [8.526, 2.277, 9.505], [8.786, 9.761, 6.913], [3.357, 5.423, 9.552], [6.623, 9.384, 8.337], [3.448, 2.837, 9.082], [7.683, 5.137, 8.744], [5.451, 7.726, 14.635], [4.848, 4.446, 7.466], [6.923, 8.059, 5.988], [3.56, 4.6, 5.212], [9.815, 6.888, 9.314], [5.173, 6.095, 11.13], [0.083, 6.417, 7.976], [1.543, 10.328, 9.437], [8.781, 2.547, 7.937], [7.006, 8.313, 10.968], [3.22, 4.449, 12.037], [1.716, 9.41, 12.27], [3.116, 9.498, 12.993], [0.452, 0.403, 5.81], [1.214, 2.835, 12.241], [10.4, 6.648, 6.366], [6.131, 1.59, 6.49], [0.344, 7.02, 10.5], [8.445, 8.093, 13.377], [1.228, 3.154, 5.415], [1.834, 4.192, 12.857], [7.602, 1.926, 7.05], [0.953, 1.858, 6.376], [8.91, 8.217, 9.117], [5.069, 4.354, 5.859], [8.814, 5.724, 9.71], [3.981, 7.245, 15.067], [6.898, 1.696, 11.741], [2.431, 1.623, 6.986], [10.278, 2.245, 7.43], [0.516, 1.526, 11.672], [8.181, 1.415, 10.817], [3.51, 1.493, 8.178], [5.62, 2.829, 5.539], [5.017, 1.381, 7.644], [7.328, 7.513, 12.373], [6.447, 5.136, 11.322], [8.871, 6.285, 5.88], [3.634, 5.714, 11.105], [0.865, 1.164, 10.122], [7.275, 6.494, 6.221], [7.678, 5.99, 11.92], [1.111, 6.832, 11.875], [2.263, 4.556, 7.476], [8.531, 4.134, 7.805], [8.209, 10.411, 10.27], [10.399, 9.663, 6.742], [6.222, 5.468, 5.466], [3.064, 0.186, 8.987], [0.845, 8.132, 12.797], [7.186, 9.444, 6.802], [8.315, 9.236, 19.504], [4.51, 10.313, 23.603], [4.746, 9.168, 19.874], [2.663, 5.858, 19.002], [9.747, 2.666, 21.601], [8.007, 7.873, 23.557], [8.012, 10.316, 23.606], [6.258, 3.914, 23.185], [3.059, 3.579, 16.041], [8.009, 1.256, 22.08], [10.292, 0.405, 17.596], [0.979, 6.496, 19.894], [4.508, 2.62, 23.552], [9.633, 7.507, 19.342], [4.513, 6.5, 22.079], [9.76, 0.136, 21.792], [6.376, 6.003, 18.07], [4.507, 5.063, 23.611], [0.456, 7.489, 15.562], [2.753, 2.66, 21.6], [1.013, 5.06, 23.615], [9.755, 7.914, 21.6], [6.262, 0.137, 21.788], [6.872, 0.852, 17.61], [7.176, 2.056, 14.667], [5.151, 0.668, 15.989], [9.782, 0.207, 19.465], [7.902, 6.693, 20.043], [0.978, 1.399, 19.989], [6.262, 9.165, 23.178], [6.255, 2.664, 21.597], [6.008, 2.476, 16.526], [8.008, 5.065, 23.615], [6.329, 0.128, 19.42], [2.319, 4.02, 19.358], [1.003, 2.618, 23.556], [9.757, 3.915, 23.19], [6.113, 7.494, 19.413], [6.261, 5.384, 21.795], [9.465, 5.291, 18.506], [8.009, 6.503, 22.085], [4.461, 6.36, 19.899], [8.283, 9.712, 15.647], [2.763, 9.162, 23.178], [1.013, 6.497, 22.083], [2.312, 7.531, 16.136], [2.756, 1.68, 15.267], [2.769, 7.909, 21.593], [8.002, 2.622, 23.558], [4.517, 7.871, 23.551], [9.761, 5.388, 21.803], [2.706, 9.24, 19.565], [4.509, 1.251, 22.078], [2.858, 2.126, 19.153], [2.61, 5.538, 16.965], [8.847, 7.511, 17.435], [4.694, 1.378, 19.901], [1.018, 7.868, 23.55], [4.499, 1.379, 13.156], [2.761, 5.382, 21.793], [9.76, 9.167, 23.183], [10.556, 1.395, 15.152], [6.182, 8.963, 17.966], [1.011, 10.309, 23.608], [8.992, 7.656, 15.372], [3.717, 0.095, 14.55], [0.557, 9.098, 19.57], [2.758, 0.134, 21.789], [1.008, 1.25, 22.082], [2.759, 3.914, 23.185], [8.612, 5.682, 15.526], [6.262, 7.913, 21.593], [6.649, 7.66, 15.744], [1.192, 0.859, 16.397], [5.43, 9.369, 14.611], [2.678, 7.875, 18.105], [5.954, 2.438, 13.312], [8.065, 5.482, 17.36], [2.042, 4.192, 14.436], [6.573, 9.768, 16.289], [4.394, 3.003, 17.658], [4.917, 3.383, 15.048], [10.506, 3.806, 19.776], [9.118, 0.217, 13.782], [0.776, 5.405, 12.537], [5.929, 7.299, 13.187], [5.952, 3.988, 19.705], [9.191, 3.314, 15.156], [6.05, 4.1, 12.472], [1.721, 2.535, 17.324], [2.695, 0.234, 18.345], [7.994, 1.212, 19.993]]}, "run_times": ["melt and quench of 2 cells with the learned potential PET-MAD, 64 runs (164 atoms): 2,143 to 8,063 s each on 4 vCPUs (AMD EPYC, Intel Xeon).", "r²SCAN relaxation, 127 runs (164 atoms): 98 to 1,112 s each on 16 vCPUs (AMD EPYC, Intel Xeon).", "HSE06 single point, 3 runs (164 atoms): 463 to 929 s each on 16 vCPUs (AMD EPYC, Intel Xeon)."]}